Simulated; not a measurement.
{"formula": "CaAgZnF6", "space_group": "P4_2nm", "property": "pair of antisites", "of": {"defect": "two of Ag, Ca and Zn on each other's sites", "charge": 0}, "method": {"name": "r²SCAN supercell, relaxed in a fixed cell", "program": "dft", "known_error": "It wasn't checked against measurement; in our tests larger cells changed it by up to 0.52 eV, and may change it by more where the two atoms aren't neighbours or leave their sites."}, "notes": ["Only the neutral defect was calculated, though in a crystal with a gap a charged one may cost less.", "The remaining notes are on the crystal's structure and ground state.", "r²SCAN can choose the wrong magnetic order, or give one to a crystal that really has none."], "caution": "The crystal's structure or ground state is in some doubt; see the notes after the results.", "values": {"energy_to_exchange_two_nearby_atoms_eV": null}, "structure": {"cell": {"a": 4.909, "c": 10.37}, "sites": [["Ag", "2a", 0, 0, 0], ["Ca", "2a", 0, 0, 0.3291], ["Zn", "2a", 0, 0, 0.6667], ["F", "4c", 0.1862, 0.1862, 0.8161], ["F", "4c", 0.1974, 0.1974, 0.5089], ["F", "4c", 0.2163, 0.2163, 0.166]], "relaxed_in": "r²SCAN", "starting_structure": "a calculated one from the Alexandria database"}, "ground_state": {"method": "r²SCAN", "program": "dft", "energy_above_hull_meV_per_atom": 75, "magnetic_order": "antiferromagnetic"}, "notes_on_the_results": {"notes": ["Its energy isn't settled. The crystal itself has a lower form, into which the defect lets it relax. With both atoms back on their own sites, the supercell of 108 atoms relaxes to 3 meV per atom under the crystal, or 0.37 eV in all. There F has moved furthest, by 0.35 Å, and to within 0.1 Å the space group is P1. In a supercell of 108 atoms that repeats every 11.0 Å, the calculation gave −0.20 eV for the exchange of Ag–Ca (3.41 Å). The swap is set against the supercell relaxed without it, which lies 0.37 eV under the undistorted crystal. The cell's net moment changed by 2.00 μB. A lone swap's energy in this crystal may be very different, so nothing here counts as a value. A learned potential (PET-OMat) finds the crystal itself ready to distort, as DFT does, so DFT started from the undistorted crystal. Other minima weren't looked for, and one may be lower.", "The remaining notes are on the crystal's structure and ground state.", "Without a U, the gap in r²SCAN of a compound with moments on an open d shell can be several times too narrow."]}, "run_times": {"this_property": ["The learned potential PET-OMat, relaxations of a supercell with an antisite pair (108 atoms, 6 defect positions): 2.1 min on 16 vCPUs (AMD EPYC).", "r²SCAN relaxation in a fixed cell, 8 runs (108 atoms, 8 k-points, spin-polarised): from 3.6 min (6 steps) to 7.3 min (11 steps) on 16 vCPUs (Intel Xeon), summing to 42 min.", "r²SCAN single point, 12 runs (spin-polarised): from 28 s (36 atoms, 24 k-points) to 13 min (108 atoms, 36 k-points) on 16 vCPUs, summing to 68 min.", "Together these used 30 vCPU-hours.", "Its runs, timed or not, include those on the perfect crystal."]}}